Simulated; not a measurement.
{"formula": "BaSe", "space_group": "Pm-3m", "property": "surface energy and band edges", "of": {"face": "(1 1 0)", "termination": "BaSe, with BaSe at 2.79 Å beneath it as cut"}, "method": {"name": "r²SCAN+rVV10 on a slab, with HSE06 for the band edges that are marked so", "program": "dft", "known_error": "In our tests on ten faces, ionisation energies were on average 0.4 eV off in HSE06 and 0.8 in r²SCAN, and up to 1.1 and 1.7 too low (MgO), and seven faces' affinities 0.3 and 0.4 eV off on average, and up to 0.9 and 1.2; the surface energy is untested."}, "notes": ["The band edges are the crystal's own, and leave out the face's states in the gap.", "The cut breaks 18.1 Ba–Se (3.42 Å) bonds per nm², for the two new faces together.", "The slab is bare and stoichiometric. A learned potential (PET-OMat) chose its cut and starting positions, from which r²SCAN+rVV10 relaxed it, with its middle held. A reconstruction may have been missed.", "The remaining notes are on the crystal's structure and ground state.", "A real form can lie above another if it is made at high pressure or temperature. DFT can also misrank two forms, as r²SCAN puts rutile above anatase, and hcp Co above bcc.", "The gap in r²SCAN+rVV10 is typically 20 to 30% too narrow, by our tests."], "structure": {"cell": {"a": 3.953}, "sites": [["Ba", "1a", 0, 0, 0], ["Se", "1b", 0.5, 0.5, 0.5]], "relaxed_in": "r²SCAN+rVV10", "starting_structure": "a calculated one from the Materials Project", "slab": {"atoms": 16, "thickness_A": 22.4, "surface_cell": {"a": 3.95, "b": 5.59, "gamma": 90.0}}}, "values": {"surface_energy_J_per_m2": 0.63, "ionisation_energy_eV": 4.11, "electron_affinity_eV": 2.51, "ionisation_energy_hse06_eV": 4.32, "electron_affinity_hse06_eV": 2.26, "gap_at_face_eV": 1.16, "filled_surface_states_above_valence_top_eV": 0.43, "tensile_surface_stress_averaged_over_directions_N_per_m": 0.9, "outer_atoms_move_out_from_slab_middle_A": {"Ba": -0.08, "Se": -0.01}}, "measured": ["Measured on BaSe (cubic, Fm-3m): electron affinity 0.95 eV (298 K).", "Measured on BaSe (cubic, Fm-3m): ionisation energy 4.7 eV (298 K, photoelectric threshold)."], "ground_state": {"method": "r²SCAN+rVV10", "program": "dft", "energy_above_hull_meV_per_atom": 154, "magnetic_order": "none"}, "notes_on_the_results": {"notes": ["The remaining notes are on the crystal's structure and ground state.", "The crystal lies 154 meV per atom above another structure of this formula, a measured one (COD 9008601) in space group Fm-3m."]}, "run_times": {"this_property": ["The learned potential PET-OMat, first guess at the structure, which DFT may not use (2 atoms): 8 s on 4 vCPUs (AMD EPYC).", "The learned potential PET-OMat, screening and relaxations of candidate slabs, 3 runs (at most 128 atoms): from 21 s (1 face) to 2.0 min (8 faces) on 16 vCPUs (AMD EPYC), summing to 2.7 min.", "r²SCAN+rVV10 relaxation in a fixed cell, 9 runs (cell with vacuum): from 8 s (16 atoms, 15 k-points, 2 steps) to 57 s (56 atoms, 6 k-points, 5 steps) on 16 vCPUs (AMD EPYC), summing to 4.8 min.", "r²SCAN+rVV10 relaxation in a fixed cell (12 atoms, 15 k-points, cell with vacuum, 4 steps): 19 s on 4 vCPUs (AMD EPYC).", "r²SCAN+rVV10 single point, 9 runs: from 6 s (2 atoms, 180 k-points) to 29 s (16 atoms, 24 k-points, cell with vacuum) on 4 vCPUs (AMD EPYC), summing to 2.2 min.", "r²SCAN+rVV10 single point, 10 runs (cell with vacuum): from 10 s (28 atoms, 12 k-points) to 51 s (56 atoms, 6 k-points) on 16 vCPUs (AMD EPYC), summing to 3.4 min.", "r²SCAN+rVV10 single point with band energies, 5 runs (cell with vacuum): from 25 s (16 atoms, 24 k-points, bands at 33 k-points) to 1.9 min (56 atoms, 6 k-points, bands at 14 k-points) on 16 vCPUs (AMD EPYC), summing to 5.0 min.", "r²SCAN+rVV10 single point with band energies, 2 runs (2 atoms, bands at 1 k-point): 4 s (108 k-points) and 5 s (128 k-points) on 4 vCPUs (AMD EPYC).", "HSE06 single point (2 atoms, 128 k-points): 6 s on 16 vCPUs (AMD EPYC).", "HSE06 single point, 5 runs (cell with vacuum): from 17 s (12 atoms, 12 k-points) to 2.1 min (40 atoms, 4 k-points) on 16 vCPUs (AMD EPYC), summing to 5.4 min.", "Together these used 5.9 vCPU-hours.", "These runs were for 5 cuts of its faces together."]}}